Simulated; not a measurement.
{"property": "binding of a point defect to a dislocation", "host": "BAs", "host_structure": "zinc-blende", "dislocation": "30° Shockley partial", "burgers_vector": "1/6⟨112⟩, 1.95 Å long", "line": "⟨110⟩", "glide_plane": "{111}", "core": "B core", "form": "glide set, with its core atoms paired along the line", "defect": "Te in place of As", "series": ["Substitutes for As, and its vacancy, at the 30° Shockley partial (B core) in BAs, by defect", "Te in place of As at the dislocations of BAs, by dislocation"], "definition": "The defect's energy in the perfect crystal less that at its best place found at the core, each over the same cell without it, so that a positive value means attraction. The defect is defined by the atoms added and removed, and may take any shape. The main value has the Fermi level at the middle of each method's own gap, and on each side the charge that HSE06 makes stable there, among those found. The cores' own bands keep their filling.", "cell": "A periodic cell of 576 atoms, 13.5 Å long along the line, has two straight dislocations of opposite sign, joined by a ribbon of intrinsic stacking fault. Each lies 16 Å from the nearest other, and the cell was strained to cancel its mean stress, except along the line. The two cores are chemically unlike, and can carry opposite charges, which shifts each one's electrostatic potential. One dislocation takes the defect.", "method": "Plane-wave PAW DFT in our DFT code, at 0 K, with no vibrations or spin–orbit coupling. Every run has a cutoff of 330 eV (the middle of its fade, and below the program's default for many elements), with our DFT code's larger frozen core for As, and Gaussian smearing of 0.01 eV. r²SCAN relaxed the structures, at its own lattice. The values in HSE06 and a dielectric-dependent r²SCAN hybrid (10.7% exact exchange, which is 1/ε∞ in r²SCAN) are single points on those. Each supercell's energy follows our DFT code's search for lower electronic states, magnetic ones included. The reference is a perfect supercell of 576 atoms with the same length along the line. Forces are under 0.02 eV/Å, at the k-point (¼, ¼, ¼). Charged cells have Kumagai and Oba's correction, with r²SCAN's static permittivity (a mean of 9.4), and the two cells are aligned by the potential at the atoms farthest from the cores. A charge counts only where our own test finds its carriers bound to the defect, and not spread through the cell or along a core. A carrier that only a hybrid's own relaxation would trap is missed.", "search": "At the core the learned potential PET-MAD made 68 relaxations, from unlike sites and from random leaps. At each charge of the main search another learned potential relaxed 48 starts. DFT relaxed 13 structures: the lowest of those and some sites picked for their strain or bonding, and at other charges its own lowest and some with a bond opened. The perfect crystal was searched likewise, with 3 in DFT.", "known_errors": "This kind of calculation missed its small check against measurements. In Si, r²SCAN binds neutral O 44% and neutral B 90% more strongly than measured, and neutral Au 53% more weakly, though measurements average over sites. A weaker check of sites, mostly against images of nitride alloys, passed with 9 of 10: in eight cases in GaN, AlN and diamond (four from one experiment) r²SCAN puts the solute on the observed side of the core, as its size alone would, and in GaN it picks the dislocation that gathers more Al, but not the one that gathers more Mg. Binding energies in other hosts, and the charge levels, are unchecked. In 15 repeats, a cell with 1.8 times the atoms changed r²SCAN's binding by 0.025 eV (3%) on average, and by up to 0.08 eV (20%) for a charged dopant in GaAs. In 5, a longer line changed it by 0.016 eV (1%) on average. In 29 random cases, two searches from different seeds, one twice as wide and neither with exchanges of atoms, gave main values within 0.05 eV in 25. For a vacancy and an interstitial in SiC they differed by 0.6 and 0.7 eV (19 and 66%). In 6 cases the energy at some charge differed by over 0.1 eV, so the other charges and the levels are less sure. On 67 bindings in 14 semiconductors, r²SCAN in VASP differed by 0.024 eV (2%) on average, and at most by 0.18 eV (43%), for Cu in InP. That leaves out five in which VASP ended in another spin state, and those in which it gave no value. In 58 tests of r²SCAN, PBEsol and RPBE on small cells, these settings gave forces within 0.5% of those at 600 eV with the default cores.", "doubts": ["A charged defect's binding here includes the electrostatic potential of a charged line, which depends on the distance to the other core, and in a real crystal on its screening.", "Some of these results are doubtful; see the notes after them."], "charge": {"at_the_core": 1, "in_the_perfect_crystal": 1}, "binding_energy_eV": {"r²SCAN": 0.82, "HSE06": 0.8, "dielectric-dependent r²SCAN hybrid": 0.83}, "agreement": "All find attraction. They span 0.03 eV, or 4% of their mean size.", "by_charge": {"+1": {"r²SCAN at the core": "4 B at 2.26–2.33 Å, 0.0 μB", "r²SCAN in the perfect crystal": "4 B at 2.22 Å, 0.0 μB", "binding_eV": {"r²SCAN": 0.82, "HSE06": 0.8}}, "0": {"r²SCAN at the core": "changes the other dislocation's bonds, probably by passing carriers to it", "r²SCAN in the perfect crystal": "leaves electrons in a band"}, "−1": {"r²SCAN at the core": "changes the other dislocation's bonds, probably by passing carriers to it", "r²SCAN in the perfect crystal": "leaves electrons in a band"}}, "charge_levels": {"about": "Transitions between the charges that count, in eV above the perfect crystal's valence edge, so with no shallow, hydrogen-like ones. HSE06 has only the charges that r²SCAN makes stable, or nearly so, in or near its gap, at the core or in the crystal. The core's are given only within the window in which the clean core stays neutral, as judged by the clean array's bands and by opening a bond to trap two carriers.", "r²SCAN": {"crystal's_gap": 1.4, "in_the_perfect_crystal": "none found", "window": [0.11, 0.7], "at_the_core": "none found", "binding_eV_with_the_Fermi_level_at_the_window's_ends": [0.82, 0.82]}, "HSE06": {"crystal's_gap": 1.84, "in_the_perfect_crystal": "none found", "window": [0.12, 1.16], "at_the_core": "none found", "binding_eV_with_the_Fermi_level_at_the_window's_ends": [0.8, 0.8]}}, "by_place": {"about": "r²SCAN's binding at each unlike place that it relaxed, with the charge +1 there and in the perfect crystal.", "columns": ["x from the core's middle (Å)", "y", "the clean site's volume (% over the crystal's)", "nearest atoms", "binding (eV)"], "rows": [[1.7, -0.4, 12.7, "4 B at 2.26–2.33 Å", 0.82], [-1.5, -0.4, 12.3, "4 B at 2.26–2.34 Å", 0.78], [-0.4, -3.1, 7.3, "4 B at 2.19–2.36 Å", 0.59], [-1.7, -0.4, 0.2, "4 B at 2.16–2.26 Å", 0.38], [6.9, 7.9, 0.0, "4 B at 2.22–2.23 Å", 0.03, "between the dislocations"], [-0.9, 5.2, -3.6, "4 B at 2.15–2.22 Å", -0.03]]}, "structures_in_r²SCAN": {"about": "Of the main states. Atoms are given in Å from the guest, with z along the line, and at the core y normal to {111}. The crystal's nearest neighbours are 2.07 Å apart. A Löwdin charge depends on its basis, and suits only a comparison of the two places.", "clean_core": {"period_ang": 6.77, "in_6.77_ang_of_line": {"rings_of_3_4_5_or_7_atoms": {"5": 3}, "atoms_without_their_four_usual_neighbours": {"B bonded to 3 As and 1 B": 2}}, "shortest_and_longest_bonds_ang": {"B–As": [2.0, 2.19], "B–B": [1.82, 1.82]}, "least_and_greatest_bond_angle_deg": [87, 130]}, "at_the_core": {"ang_from_the_core's_middle": 1.8, "side": "level with its middle", "clean_site's_Voronoi_volume_percent_over_the_crystal's": 12.7, "clean_site's_neighbours": {"B": 4}, "electron's_potential_energy_at_the_clean_site_over_the_far_atoms'_eV": 0.4, "nearest_atoms": "4 B at 2.26–2.33 Å", "ang_off_its_site": 0.07, "host_atoms_that_moved_over_0.3_bonds": 0, "Lowdin_charge_e": 0.94, "moment_added_to_the_cell_muB": 0.0, "charge_correction_eV": 0.09, "atoms": ["Te 0.00 0.00 0.00", "B 1.14 0.72 -1.82", "B -0.12 -2.24 -0.37", "B 1.26 0.70 1.77", "B -1.77 0.95 1.18", "As 0.90 -2.85 1.35", "As -1.65 2.86 0.40", "As 0.16 -0.01 3.34", "As 1.24 2.79 -1.57", "B -1.61 0.88 2.95", "As 3.11 -0.06 1.60", "B 0.30 3.48 0.19", "As 0.19 -0.02 -3.51", "As -3.46 0.00 0.67", "As 3.04 -0.05 -1.79", "As -2.15 -2.76 -0.69", "As 1.28 2.79 1.84", "As 0.89 -2.84 -2.06", "B -0.08 -2.09 3.03"]}, "in_the_perfect_crystal": {"nearest_atoms": "4 B at 2.22 Å", "ang_off_its_site": 0.0, "host_atoms_that_moved_over_0.3_bonds": 0, "Lowdin_charge_e": 1.11, "moment_added_to_the_cell_muB": 0.0, "charge_correction_eV": 0.09, "atoms": ["Te 0.00 0.00 0.00", "B -1.05 0.74 -1.81", "B -1.05 0.74 1.81", "B 2.10 0.74 0.00", "B 0.00 -2.22 0.00", "As 0.00 0.00 -3.42", "As 0.00 0.00 3.42", "As -0.99 2.80 -1.71", "As 2.97 0.00 -1.71", "As -0.99 2.80 1.71", "As -2.97 0.00 -1.71", "As 2.97 0.00 1.72", "As 0.99 -2.80 -1.71", "As -2.97 0.00 1.71", "As 1.98 2.80 0.00", "As 0.99 -2.80 1.72", "As -1.98 -2.80 0.00"]}}, "notes_on_the_results": {"doubts": ["In r²SCAN the clean cell would itself take up charge at that Fermi level, so the neutral line isn't the true reference there."]}, "run_times": ["r²SCAN relaxation of the host alone in the dipole's cell, with a search for lower electronic states, in our DFT code (576 atoms): 33 s on one H100.", "a search of a defect's sites and shapes, with the learned potential PET-MAD, 2 runs (576 atoms): 314 to 341 s each on 16 vCPUs (AMD EPYC 9755).", "r²SCAN relaxation of the defect in the dipole's cell, with a search for lower electronic states, in our DFT code, 13 runs (576 atoms): 24 to 52 s each on one H100.", "relaxations with a learned potential, and not DFT, 6 runs (576 atoms): 5 to 10 s each on one shared H100.", "HSE06 single point of the defect in the dipole's cell, with a search for lower electronic states, in our DFT code (576 atoms): 47 s on one H100.", "HSE06 single point of the host alone in the dipole's cell, with a search for lower electronic states, in our DFT code (576 atoms): 39 s on one H100.", "r²SCAN relaxation of carriers that the clean core traps, in the dipole's cell, with a search for lower electronic states, in our DFT code, 2 runs (576 atoms): 32 to 42 s each on one H100.", "dielectric-dependent r²SCAN hybrid single point of the defect in the dipole's cell, with a search for lower electronic states, in our DFT code (576 atoms): 47 s on one H100.", "dielectric-dependent r²SCAN hybrid single point of the host alone in the dipole's cell, with a search for lower electronic states, in our DFT code (576 atoms): 48 s on one H100.", "r²SCAN relaxation of the host alone in the perfect supercell, with a search for lower electronic states, in our DFT code (576 atoms): 20 s on one H100.", "r²SCAN relaxation of the defect in the perfect supercell, with a search for lower electronic states, in our DFT code, 3 runs (576 atoms): 25 to 30 s each on one H100.", "HSE06 single point of the defect in the perfect supercell, with a search for lower electronic states, in our DFT code (576 atoms): 50 s on one H100.", "HSE06 single point of the host alone in the perfect supercell, with a search for lower electronic states, in our DFT code (576 atoms): 38 s on one H100.", "dielectric-dependent r²SCAN hybrid single point of the defect in the perfect supercell, with a search for lower electronic states, in our DFT code (576 atoms): 47 s on one H100.", "dielectric-dependent r²SCAN hybrid single point of the host alone in the perfect supercell, with a search for lower electronic states, in our DFT code (576 atoms): 47 s on one H100."]}